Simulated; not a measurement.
{"formula": "Cu2CdSnS4", "space_group": "Pmn2_1", "property": "point defect", "of": {"defect": "Mg on Cu's site"}, "method": {"name": "r²SCAN supercell at one k-point, searched from several starting structures in PBEsol, corrected for its size, and set against HSE06's band edges", "program": "VASP 6.6.1, with our DFT code for the band edges and the permittivity, and pydefect 0.10.1 for the correction"}, "notes": ["Only the nearest neighbours are listed, so longer bonds may be left out.", "The remaining notes are on the crystal's structure and ground state.", "r²SCAN puts Cu's and Ag's filled d levels too high, so such a compound's gap is typically 0.6 to 1.1 eV too narrow, and can close."], "caution": "Some of these results are doubtful; see the notes after them.", "structure": {"cell": {"a": 7.853, "b": 6.719, "c": 6.43}, "sites": [["Cu", "4b", 0.2504, 0.1677, 0], ["Cd", "2a", 0, 0.3335, 0.5015], ["Sn", "2a", 0, 0.6737, 0.9994], ["S", "2a", 0, 0.3235, 0.8981], ["S", "2a", 0, 0.6951, 0.3787], ["S", "4b", 0.257, 0.1477, 0.3573]], "relaxed_in": "r²SCAN", "starting_structure": "a guess, made by putting other elements into a known structure and scaling its cell"}, "values": {"host_band_gap_eV": 1.13, "stable_charges": [1, 0], "transition_levels": [{"charges": "+1/0", "above_valence_band_eV": 1.12, "below_conduction_band_eV": 0.01, "kind": "shallow donor"}], "formation_energy_with_fermi_level_at_valence_band_top_eV": {"+1": -0.21, "0": 0.91, "-1": 2.31}, "formation_energy_with_fermi_level_in_mid_gap_eV": 0.36, "growth_for_these_energies": {"favours_the_defect": "most", "chemical_potentials_from_elements_at_0_K_eV": {"Mg": -2.52, "Cu": 0.0}, "in_equilibrium_with": ["the phases into which the crystal would decompose, in its place", "solid SnS from the Materials Project", "solid Cu₃SnS₄ from Alexandria", "solid MgS from the Materials Project"]}}, "ground_state": {"method": "r²SCAN", "program": "our DFT code", "energy_above_hull_meV_per_atom": 9, "magnetic_order": "none"}, "notes_on_the_results": {"notes": ["Charges from +1 to −1 were calculated, in a supercell of 64 atoms whose images lie 12.2 Å apart. There, at one mean-value k-point, away from Γ, VASP relaxed eleven defect structures with PBEsol, and then, with r²SCAN, the best at each charge that the defect held. A relaxation stops, often at its first step in the second functional, once it is predicted to gain under 4 meV more in the first or 8 meV in the second, and that gain is counted. One that runs out of steps may have up to 50 meV left. The size correction (after Kumagai and Oba) uses a static permittivity of 10.8 to 11.8 by axis, from our DFT code's perturbation theory with r²SCAN. That functional gives this crystal a direct gap of only 0.33 eV, so the permittivity is a rough one, from a coarse k-mesh that avoids the points of high symmetry.", "Aligned by the mean electrostatic potential, HSE06's valence-band top lies 0.66 eV below r²SCAN's, and its conduction-band bottom 0.13 eV above r²SCAN's, whose gap is 0.34 eV with the supercell's settings. These values leave out spin–orbit coupling, which narrows the ground state's gap by 0.02 eV. Unless it is said below, a deep level stays put while those edges move, so its depth changes by that edge's shift.", "The level (+1/0) is shallow: no deeper state of its electron was found by a search that began in PBEsol, and a hydrogen-like model with a calculated band mass of 0.13 free-electron masses binds it by roughly 0.014 eV. No negative state was found to be stable in the gap (though the crossing (+1/−1) lies only 0.13 eV inside the conduction band).", "At a charge of +1, it has 4 S at 2.43 Å, where Cu had 4 S at 2.31 Å.", "At a charge of −1 it or the atoms near it can rearrange, but the best such structure that was found misses being stable by 0.27 eV where it comes nearest: it has 4 S at 2.39 to 2.46 Å, where Cu had 4 S at 2.31 Å, and one S atom has moved 1.0 Å towards the defect's site.", "These energies put the crystal 9 meV per atom above its competing phases of other formulas, which is within the functional's error, so it is taken as level with them, which narrows the chemical potentials' range or fixes them.", "With the Fermi level less than 0.21 eV above the valence-band top its energy is below zero, so it would form until it had pushed the Fermi level back.", "Another form of this crystal is 3 meV per atom lower, so this one may be unstable to a distortion that this supercell can't hold."], "on_the_method": {"known_error": "Twenty donors' levels were 0.15 eV from measured ones on average, but the seven deeper than 0.1 eV were 0.4 off and the worst 1.4; formation energies were 0.5 eV off for Schottky and Frenkel pairs, nearly all in halides, and a like calculation of neutral oxygen vacancies was 0.8 eV off."}}, "run_times": {"this_property": ["Our DFT code, r²SCAN single point (16 atoms, 36 k-points): 21 s on 4 vCPUs (Intel Xeon).", "Our DFT code, HSE06 single point with band energies (16 atoms, 54 k-points, bands at 1 k-point): 5.2 min on 16 vCPUs (Intel Xeon).", "Our DFT code, r²SCAN single point with band energies (16 atoms, 64 k-points, bands at 4 k-points): 25 s on 4 vCPUs (Intel Xeon).", "Our DFT code, r²SCAN DFPT permittivity and Born charges with their ground state (16 atoms, 36 k-points): 6.5 min on 16 vCPUs (Intel Xeon).", "Our DFT code, r²SCAN DFPT Γ-point phonons with their ground state (16 atoms, 36 k-points): 57 min on 16 vCPUs (Intel Xeon).", "pydefect, finite-size charge corrections, 14 runs: 2 to 3 s each on 4 vCPUs (AMD EPYC), summing to 31 s.", "Its runs, timed or not, include those on the perfect crystal, and any on an element, but not those behind its hull of competing phases."]}}